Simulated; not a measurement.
{"formula": "Y2Ir2In", "space_group": "C2/c", "property": "orbital make-up of the electronic states", "method": {"name": "r²SCAN, with Löwdin's projections of the states", "program": "our DFT code", "known_error": "In our tests on 61 crystals, our DFT code and VASP agreed within 0.05 eV on a centre and 1 point on a share nine times in ten, but another choice of orbitals often changes a share by 10 to 60% of itself, and typically moves a centre by 0.1 eV, or by 0.3 for an early metal's d and 0.7 for a metal's p."}, "notes": ["Our DFT code projects the states on free atoms' orbitals, made orthogonal by Löwdin's method, and our own script averages over energy, so counts and shares are approximate.", "A shell's centre is the mean energy of the middle 80% of its filled states, over all its element's atoms, and its marks are the means around their 10% and 90% points. Its count includes its share of the bonds, so a formally empty shell has one too.", "Energies are from the Fermi level, and states are counted down to −12 eV, or −17 for Y 4d, In 5s and In 5p. A shell may have gaps between its marks, so its centre is a mean and needn't be a level. Weight in a distant band can pull a mark far out, and the centre too.", "Densities of states are of both spins, and are converged to about 5%, except beside narrow peaks and in dips. Those at the Fermi level are averaged over about 0.1 eV, so beside a steep edge they take in its tail.", "The rest of the states lies in shells that aren't named, such as most elements' outer s, or in no orbital, as between the atoms. Most metals' empty p shells aren't projected on, so their neighbours' counts and shares take in part of that weight.", "The d shell of Y is wide enough to take in part of the neighbours' states, so its weight in the filled states and at the Fermi level can be too high.", "These states are calculated without spin–orbit coupling, which would split In 5p and Ir 5d."], "structure": {"cell": {"a": 10.177, "b": 5.476, "c": 8.151, "beta": 107.16}, "sites": [["Y", "8f", 0.145, 0.1587, 0.1469], ["Ir", "8f", 0.1426, 0.3455, 0.5125], ["In", "4e", 0, 0.6523, 0.25]], "relaxed_in": "r²SCAN", "starting_structure": "a calculated one from the Alexandria database"}, "values": {"filled_shells": {"Y 4d": {"electrons_per_atom": 2.0, "centre_eV": -2.7, "lower_mark_eV": -5.3, "upper_mark_eV": -0.6}, "Ir 5d": {"electrons_per_atom": 8.1, "centre_eV": -2.82, "lower_mark_eV": -4.3, "upper_mark_eV": -1.3}, "In 5s": {"electrons_per_atom": 1.2, "centre_eV": -6.4, "lower_mark_eV": -7.8, "upper_mark_eV": -2.2}, "In 5p": {"electrons_per_atom": 2.3, "centre_eV": -2.94, "lower_mark_eV": -5.3, "upper_mark_eV": -0.7}}, "states_at_the_fermi_level_per_eV_per_atom": 0.72, "mean_states_per_eV_per_atom_in_ranges_from_the_fermi_level": {"−1.5 to 0 eV": 0.58, "−0.3 to 0 eV": 0.54, "0 to 0.3 eV": 0.72, "0 to 1.5 eV": 0.71}, "shares_at_the_fermi_level_percent": {"Y 4d": 38, "Ir 5d": 35, "In 5p": 12, "In 5s": 2, "the rest": 13}, "states_at_the_fermi_level_per_eV_per_atom_of_its_element": {"Y 4d": 0.68, "Ir 5d": 0.63, "In 5s": 0.081, "In 5p": 0.44}}, "ground_state": {"method": "r²SCAN", "program": "our DFT code", "energy_above_hull_meV_per_atom": 0, "magnetic_order": "none"}, "notes_on_the_results": {"notes": ["Within 1.5 eV of the Fermi level the density of states, per eV and atom and averaged over about 0.1 eV, is highest (1.10) at −1.15 eV. Within 1.5 eV of the Fermi level it is lowest (0.25) at −0.45 eV."]}, "run_times": {"this_property": ["Our DFT code, r²SCAN single point with density of states (10 atoms, 320 k-points, 1,764-point k-mesh for the density of states): 51 s on 16 vCPUs (AMD EPYC)."]}}